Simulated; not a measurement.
{"formula": "Zr3Ti2Sb3", "space_group": "P6_3/mcm", "property": "magnetic ground state among collinear orders", "method": {"name": "r²SCAN", "program": "dft", "known_error": "On metals with no moment on V to Ni or in an f shell in our tests, it told rightly whether a magnet has a net moment or is an antiferromagnet in 4 of 7, gave moments to 7 of 18 that have no magnetic order, and made weak magnets' moments several times too large. Its competing phases and elements may have used any of our builds. Put on one zero, their energies agreed within 0.13 meV per atom in nine of ten, but about one magnetic run in fifty ended in another state."}, "notes": ["The moments are spins alone, and a site's is that within a sphere whose radius is about 0.4 of its atom's shortest bond.", "The values with spin–orbit coupling rest on a further run, with no atom moved and the spins started along c. All the others leave it out."], "caution": "Some of these results are doubtful; see the notes after them.", "values": {"magnetic_order": "antiferromagnetic", "kind_of_order_is_decided_in_this_method": false, "net_moment_μB_per_formula_unit": 0.0, "site_moments_μB": {"Ti": [0.4, -0.4]}, "with_spin_orbit": {"sizes_of_spin_moments_μB": {"Ti": 0.45}}, "without_it_on_the_same_k_points": {"sizes_of_spin_moments_μB": {"Ti": 0.45}}, "list_of_orders": [{"order": "parallel spins (0.1 μB on Ti)", "energy_meV_per_magnetic_atom": 0}, {"order": "the ground state's order (spins opposed in all of the Ti–Ti pairs at 2.79 Å)", "energy_meV_per_magnetic_atom": 0.2}, {"order": "no moments", "energy_meV_per_magnetic_atom": 2.5}]}, "structure": {"cell": {"a": 8.295, "c": 5.587}, "sites": [["Zr", "6g", 0.2464, 0, 0.25], ["Ti", "4d", "1/3", "2/3", 0], ["Sb", "6g", 0.6041, 0, 0.25]], "relaxed_in": "r²SCAN", "starting_structure": "a calculated one from the Alexandria database"}, "ground_state": {"method": "r²SCAN", "program": "dft", "energy_above_hull_meV_per_atom": 35}, "notes_on_the_results": {"notes": ["By their coarse meshes of k-points, the list's energies can be several meV off.", "The magnetic order is undecided, since the lowest states are too close to rank with confidence. One of them has a net moment of 0.8 μB per formula unit, and the values are for another. Spins are opposed in all of the Ti–Ti pairs at 2.79 Å. The spins form alternating (001) layers, 2.8 Å apart. DFT often gives a metal weak moments that the real one lacks, so this one's may not be real.", "This is the lowest state found from nine collinear starts. The list's distances and energies, per Ti, are from rougher runs with fewer k-points, on the structure relaxed from parallel spins. With the two compared states relaxed and with the full k-points, this state lies 1.4 meV per Ti below parallel spins."]}}